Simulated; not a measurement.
{"formula": "Cs4Os2OCl10", "space_group": "Pbca", "property": "band gap", "method": {"name": "HSE06, without phonons or spin–orbit coupling, but for the values that name the coupling", "program": "dft", "known_error": "In our tests on 13 compounds of Ru, Rh or Os without moments, to which it gave under 2.3 eV, HSE06's gap was always wider than the measured one, by 0.35 eV on average."}, "notes": ["The change that spin–orbit coupling makes to the gap is from HSE06 made self-consistent with it.", "HSE06's band edges weren't searched for again with the coupling, so its gap with that may really be narrower."], "caution": "The crystal's structure or ground state is in some doubt; see the notes after the results.", "structure": {"cell": {"a": 11.476, "b": 13.831, "c": 12.511}, "sites": [["Cs", "8c", 0.0203, 0.1455, 0.2755], ["Cs", "8c", 0.2129, 0.637, 0.8972], ["Os", "8c", 0.0913, 0.5926, 0.5565], ["O", "4a", 0, 0, 0], ["Cl", "8c", 0.0177, 0.0967, 0.7812], ["Cl", "8c", 0.028, 0.2193, 0.0121], ["Cl", "8c", 0.2088, 0.7156, 0.6308], ["Cl", "8c", 0.2101, 0.6041, 0.4012], ["Cl", "8c", 0.2252, 0.0179, 0.1342]], "relaxed_in": "r²SCAN+rVV10", "starting_structure": "a calculated one from the Materials Project"}, "values": {"band_gap_eV": 1.84, "gap_type": "direct", "valence_top_at": "Γ", "conduction_bottom_at": "Γ", "least_direct_gap_eV": 1.84, "band_gap_with_spin_orbit_eV": 1.25, "least_direct_gap_with_spin_orbit_eV": 1.25}, "ground_state": {"method": "r²SCAN+rVV10", "program": "dft", "energy_above_hull_meV_per_atom": 12, "band_gap_eV": 1.03, "band_gap_with_spin_orbit_eV": 0.69, "magnetic_order": "none"}, "notes_on_the_results": {"notes": ["The remaining notes are on the crystal's structure and ground state.", "The ground state's band edges weren't searched for again with spin–orbit coupling, so its gap with that may be too wide."]}, "run_times": {"this_property": ["HSE06 single point with band energies (68 atoms, 2 k-points, bands at 6 k-points): 2.4 min on 32 vCPUs (Intel Xeon).", "HSE06 single point (68 atoms, 2 k-points): 44 s on 32 vCPUs (Intel Xeon).", "HSE06+SOC single point (68 atoms, 2 k-points): 6.5 min on 32 vCPUs (Intel Xeon).", "Together these used 5.1 vCPU-hours."]}}